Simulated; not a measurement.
{"formula": "Sr2Ga3Ge", "space_group": "Fmmm", "property": "plasma frequency and Fermi velocity", "method": {"name": "r²SCAN", "program": "The DFT code and BoltzTraP2 26.3.1", "known_error": "In our tests on 28 metals, its plasma frequencies missed the measured ones by 13% in the median and were mostly too high, most of all in the magnets Fe and FeSn, at 1.7 and 2.6 times the measured."}, "notes": ["BoltzTraP2 interpolated the bands from 320 irreducible k-points. The sums over the Fermi surface are at 300 K, without spin–orbit coupling. The plasma frequency is Drude's, unscreened. All electrons are taken to have one mean free path λ, which isn't calculated. Correlations that make electrons heavier are left out."], "values": {"plasma_frequency_eV": 2.27, "rms_fermi_velocity_1e5_m_per_s": 4.75, "resistivity_times_mean_free_path_1e-16_ohm_m2": 48.8, "lowest_plasma_frequency_eV": 1.92, "highest_plasma_frequency_eV": 2.49, "resistivity_times_mean_free_path_along_best_axis_1e-16_ohm_m2": 43.7, "resistivity_times_mean_free_path_along_worst_axis_1e-16_ohm_m2": 60.8}, "structure": {"cell": {"a": 8.566, "b": 9.512, "c": 14.837}, "sites": [["Sr", "8f", 0.25, 0.25, 0.25], ["Sr", "8h", 0, 0.2436, 0], ["Ga", "8i", 0, 0, 0.3346], ["Ga", "16n", 0.2477, 0, 0.4171], ["Ge", "8i", 0, 0, 0.1672]], "relaxed_in": "r²SCAN", "starting_structure": "a calculated one from the Open Quantum Materials Database"}, "ground_state": {"method": "r²SCAN", "program": "dft", "energy_above_hull_meV_per_atom": 0, "magnetic_order": "none"}, "notes_on_the_results": {"notes": ["The plasma frequency is 2.49 eV along a, 2.36 along c and 1.92 along b, with a root mean square of 2.27. On their own k-mesh, these sums have 0.22 states per eV and atom at the Fermi level.", "The resistivity times λ is 43.7 × 10⁻¹⁶ Ω m² along a, 45.3 along c and 60.8 along b, with a harmonic mean of 48.8."]}, "run_times": {"this_property": ["r²SCAN single point with band energies, 5 runs (12 atoms, 144 k-points): from 12 s (bands at 54 k-points) to 27 s (bands at 320 k-points) on 16 vCPUs (AMD EPYC), summing to 1.7 min.", "BoltzTraP2, band interpolation and Boltzmann transport, 3 runs (12 atoms, 6 bands): from 3 s (54 irreducible k-points) to 4 s (320 irreducible k-points) on 4 vCPUs (Intel Xeon), summing to 10 s.", "Together these used 28 vCPU-minutes."]}}